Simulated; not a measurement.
{"property": "capture of carriers at a defect's level", "host": "Hf₀.₅Zr₀.₅O₂ in hafnia's polar orthorhombic form, with Hf and Zr in alternate (001) planes", "formula": "HfZrO4", "space_group": "Pc", "defect": "La on a site of Zr next to Sc on a site of Hf", "symbol": "La_Zr–Sc_Hf", "level": "(-1/-2)", "method": "Every value is calculated by DFT, and not measured, in our plane-wave PAW DFT code. Each is under its method's name: the screened hybrid HSE06; DD-r²SCAN, which is r²SCAN with a share of 1/ε∞ = 0.205 of unscreened exact exchange; the middle-range hybrid HISS; or plain r²SCAN, whose gap is too narrow. The cell has 144 sites, on r²SCAN's lattice, with one mean-value k-point and smooth cutoffs centred on 510 eV (HSE06 and HISS) and 540 eV (DD-r²SCAN and r²SCAN). Each charge's start came from a search of many sites, shapes and spins in r²SCAN and HSE06, on an earlier build. HSE06 relaxed those starts. To find two states that a downhill path joins, one charge's structure is then given the other charge and relaxed. Each method relaxed both states at those spins, and followed each along the line through the minima, with closed shells kept unpolarised. Lower electronic states were searched for at both minima's structures, and not at the other points. The points take a looser SCF tolerance than the default, which moved a test's energy by under 0.2 meV. Where the carrier leaves its orbital on the defect, the difference of the two curves is extended as a straight line. Levels have Kumagai and Oba's correction (Phys. Rev. B 89, 195205), and count from that method's own band edges. The ions beyond the cell are added, as a second vibration that a point charge displaces, to the relaxation energies, Huang–Rhys factors, light, barriers and cross-sections. Cross-sections follow Alkauskas, Yan and Van de Walle (Phys. Rev. B 90, 075202), on each method's anharmonic curves. All take HSE06's electron–phonon coupling with the bands within 26 meV of the edge, uncorrected for the cell's charge, and a point charge's Sommerfeld factor at HSE06's harmonic mean mass. That analysis is by our own code. There is no spin–orbit coupling, dispersion term, vibrational entropy or narrowing of the gap by vibrations.", "lab_check": {"result": "This kind missed most of the marks that were set before it was compared with measurements. Only its levels passed. The figures are HSE06's, mostly for Si, Ge and GaN, and no gate oxide or silicon nitride was checked.", "levels": "Passed in HSE06 and DD-r²SCAN, and missed in the other two. 55 of 57 were found, and missed by 0.13 eV on average (10% of the gap), and by up to 0.67. DD-r²SCAN's missed by 0.13, HISS's by 0.18 and r²SCAN's by 0.28. Differences within a host missed by 0.14 eV, which is 90% of their mean size, though those over 0.2 eV had the right sign in 93% of pairs. The only three in oxides (Ga₂O₃ and ZnO) were all about 0.4 eV too shallow (34 to 71% of their depth). HSE06's gaps of GaN and AlN are 8% too narrow, and the other hybrids' 5 to 16% too wide. Oxides' gaps may be further off.", "relaxation_energies": "Missed. 20 were too large by 0.17 eV on average (53% of the measured mean), as an offset and not a factor, and the other hybrids' were larger still. In GaN about 0.07 eV of that comes from how the measured ones are defined. Changes within a host were good to 28%, and those over 0.1 eV had the right sign in 96% of pairs. Ten phonon energies were 37% too low, largely as they leave out the ions beyond the cell.", "light": "Missed. All 16 energies were too low, by 0.45 eV on average (17%; DD-r²SCAN's missed by 12% and HISS's by 11%) and by up to 1.3 in ZnO, though changes over 0.2 eV within a host all had the right sign. Ten widths in GaN were within 11% on average, but their order was unreliable.", "cross_sections": "Missed badly. 30 of 44 got a value. The 16 that release under three times their relaxation energy were off by a median factor of 10, and by up to 10⁵. The other 14 were off by a median factor of about 6,000, and by up to 10¹⁰ or more, nearly all too low, as were all 7 at attractive centres.", "barriers": "Missed. The cross-sections' own had a value for only 11, which missed by 0.02 eV on average, or as much as their size. Of the 16 classical barriers on the curves, 8 were under 0.1 eV, and the rest were 0.12 to 2.3 eV. So a high barrier or a small cross-section here doesn't show that the real capture is slow."}, "known_error": "A random sample, of 69 levels of 25 defects, was repeated in HSE06 in a cell about twice as large, at one k-point. In gaps over 2 eV the levels moved by 0.3% of the gap on average, the relaxation energies by 1.5% of their mean and the barriers by 5% of theirs. In narrower gaps those were 1.3%, 7% and 27%, the last mostly in a few cases. Cross-sections typically moved under twofold, but at worst by over 10⁵ (in Ge). By the later, fuller set of those repeats, about one in nine distances between the minima, and one in seven Huang–Rhys factors, moved by 10% or more. Searching 26 crossings in all coordinates changed their barriers by about 20% of their mean, and lowered 5 by over 0.1 eV. In a small cell, VASP's HSE06 repeated 172 sums of the two relaxation energies to 0.3% of their mean in the wider gaps, and to 0.5% in the narrower. In one more it ended in another electronic state, and was 55% higher. A barrier that rests on an extended curve is rough. Searching 61 defects again, with three times the random moves, found a lower state at 7 of their 183 stable charges (4%).", "definitions": "Q is the mass-weighted distance along the straight line from the higher charge's minimum (x = 0) to the lower's (x = 1). A charge's relaxation energy is its energy at the other's structure above its own minimum. Its phonon energy is from the cell's curvature along Q about that minimum, and its Huang–Rhys factor counts the phonons in its relaxation. A barrier on the curves is the least classical energy at which the two states meet, with the carrier at its band's edge. Tunnelling or a crossing off the line can make a real activation energy far lower, and a repulsive centre's field adds to it. Marcus's is (released − λ)²/4λ, for the mean relaxation energy λ, where the two are within twofold. A capture is inverted if it releases more than the final charge's relaxation energy. Light's energies are vertical ones, between the level and that band's edge. They're given where they lie in the gap and both charges keep the carrier on the defect, and don't show that it glows. A width is at half height, for a Gaussian. It takes one vibration along the line for all those in the cell, and so is narrower than they would give wherever soft and stiff ones both take part. A cross-section is for direct capture by many phonons alone, into one final structure, and is the coefficient over √(3kT/m), with the density-of-states mass. It leaves out capture through excited or hydrogen-like states, other vibrations, Auger capture and light, so a real one can be far larger. The carrier is taken to be in its band, though many oxides trap holes by themselves. A host's atom between the sites, with an empty site beside it, has sometimes just swung aside by about 1 Å, with its bonds whole. A small v is a vacancy.", "notes_with_values_in_HSE06_unless_they_name_another_method": ["In this host HSE06 traps a hole with no defect, about 0.35 eV from its band's edge. So a defect binds one only by as much as its level is deeper than that.", "Some of these results are doubtful; see the notes after them."], "band_gap_eV": {"HSE06": 5.62, "DD-r²SCAN": 6.33, "HISS": 6.49, "r²SCAN": 4.47}, "level_above_valence_band_eV": {"HSE06": 1.12, "DD-r²SCAN": 1.49, "HISS": 1.58, "r²SCAN": 0.49}, "distance_between_the_minima_u½Å": {"HSE06": 2.66, "DD-r²SCAN": 2.62, "HISS": 2.65, "r²SCAN": 2.42}, "longest_move_of_an_atom_Å": {"HSE06": 0.25, "DD-r²SCAN": 0.24, "HISS": 0.26, "r²SCAN": 0.2}, "part_of_each_relaxation_energy_from_ions_beyond_the_cell_eV": 0.29, "states": [{"charge": -1, "net_spin_μB": 1, "structure_in_HSE06": "One La lies on a 7-fold site of Zr, with 8 O at 2.30 to 2.93 Å. One Sc lies on a 7-fold site of Hf, with 7 O at 2.03 to 2.40 Å. Those two atoms are 3.74 Å apart.", "relaxation_is_a_rough_one_from_an_extended_curve_in": "HSE06 and r²SCAN", "relaxation_energy_eV": {"HSE06": 1.17, "DD-r²SCAN": 1.18, "HISS": 1.36, "r²SCAN": 0.88}, "phonon_energy_meV": {"HSE06": 36, "DD-r²SCAN": 37, "HISS": 39, "r²SCAN": 30}, "Huang_Rhys_factor": {"HSE06": 28.0, "DD-r²SCAN": 28.0, "HISS": 31.0, "r²SCAN": 23.0}}, {"charge": -2, "net_spin_μB": 0, "structure_in_HSE06": "One La lies on a 7-fold site of Zr, with 8 O at 2.21 to 2.96 Å. One Sc lies on a 7-fold site of Hf, with 7 O at 2.00 to 2.36 Å. Those two atoms are 3.71 Å apart.", "relaxation_energy_eV": {"HSE06": 1.56, "DD-r²SCAN": 1.59, "HISS": 1.7, "r²SCAN": 1.24}, "phonon_energy_meV": {"HSE06": 38, "DD-r²SCAN": 39, "HISS": 40, "r²SCAN": 36}, "Huang_Rhys_factor": {"HSE06": 37.0, "DD-r²SCAN": 37.0, "HISS": 39.0, "r²SCAN": 30.0}}], "electron_capture": {"reaction": "La_Zr–Sc_Hf(-1) + e⁻ → La_Zr–Sc_Hf(-2)", "centre": "repulsive", "energy_released_eV": {"HSE06": 4.5, "DD-r²SCAN": 4.84, "HISS": 4.92, "r²SCAN": 3.97}, "Marcus's_barrier_eV": {"HSE06": 1.8, "DD-r²SCAN": 2.14, "HISS": 1.87, "r²SCAN": 2.0}, "emitted_light_eV": {"HSE06": 2.94, "DD-r²SCAN": 3.25, "HISS": 3.21, "r²SCAN": 2.73}, "its_width_at_0_K_eV": {"HSE06": 0.67, "DD-r²SCAN": 0.68, "HISS": 0.7, "r²SCAN": 0.61}, "absorbed_light_that_frees_the_carrier_eV": {"DD-r²SCAN": 6.02, "HISS": 6.27}, "direct_multiphonon_cross_section_at_300_K_cm²": {"HSE06": "under 1e-24", "DD-r²SCAN": "under 1e-24", "HISS": "under 1e-24", "r²SCAN": "under 1e-24"}, "in_HSE06": {"coupling_eV_per_u½Å": 0.026, "coupling_taken_at": "La_Zr–Sc_Hf(-1)", "Sommerfeld_factor_at_300_K": 0.015}}, "hole_capture": {"reaction": "La_Zr–Sc_Hf(-2) + h⁺ → La_Zr–Sc_Hf(-1)", "centre": "attractive", "energy_released_eV": {"HSE06": 1.12, "DD-r²SCAN": 1.49, "HISS": 1.58, "r²SCAN": 0.49}, "barrier_rests_on_an_extended_curve_in": "HSE06, DD-r²SCAN, HISS and r²SCAN", "barrier_on_the_curves_eV": {"HSE06": 0.0, "DD-r²SCAN": 0.03, "HISS": 0.01, "r²SCAN": 0.05}, "Marcus's_barrier_eV": {"HSE06": 0.01, "DD-r²SCAN": 0.0, "HISS": 0.0, "r²SCAN": 0.08}, "emitted_light_eV": {"DD-r²SCAN": 0.31, "HISS": 0.22}, "absorbed_light_that_frees_the_carrier_eV": {"HSE06": 2.68, "DD-r²SCAN": 3.08, "HISS": 3.28, "r²SCAN": 1.73}, "doubts_on_the_cross_section": "A value over 1.7e-14 cm² passes what s-wave scattering allows at 300 K, so it only shows that the capture is very fast.", "direct_multiphonon_cross_section_at_300_K_cm²": {"HSE06": 1.2e-13, "DD-r²SCAN": 6.5e-14, "HISS": 9.6e-14, "r²SCAN": 2.1e-14}, "its_range_among_the_hybrids_in_decades": 0.3, "in_HSE06": {"coupling_eV_per_u½Å": 0.018, "coupling_taken_at": "La_Zr–Sc_Hf(-1)", "Sommerfeld_factor_at_300_K": 18.0, "coefficient_at_300_K_cm³_per_s": 9.2e-07, "cross_section_cm²": {"150 K": 2.8e-13, "450 K": 7.3e-14}, "its_activation_energy_near_300_K_eV": -0.03}}, "agreement_between_methods": {"the_level_lies": {"in the gap's lower half": "HSE06, DD-r²SCAN, HISS and r²SCAN"}, "the_lower_barrier_on_the_curves_is": {"the hole's": "HSE06, DD-r²SCAN, HISS and r²SCAN"}, "the_electron's_capture_is": {"inverted": "HSE06, DD-r²SCAN, HISS and r²SCAN"}, "the_hole's_capture_is": {"not inverted": "HSE06 and r²SCAN", "inverted": "DD-r²SCAN and HISS"}, "range_of_λ_among_the_hybrids_as_percent_of_its_mean": 12}, "atoms_in_HSE06": {"orbital_that_takes_the_carrier": "By Löwdin's projections at x = 0.5 and one k-point, which can make like atoms differ, it has 44% on O2 (mostly p), 30% on O10 (mostly p) and 6% on La1 (mostly d), and 3% on the half of the atoms that is furthest from the defect.", "bonds_and_near_distances_that_change_most_Å_from_-1_to_-2": ["O2–O10 2.09 → 2.42", "O5–Sc1 2.186 → 2.302", "Hf1–O10 2.166 → 2.055", "O2–La1 2.313 → 2.206", "Zr1–O14 2.059 → 2.151", "Zr1–O2 2.092 → 2.007", "O2–Sc1 2.084 → 2.003"], "columns": "atom | place at x = 0, in Å from the defect's middle | move to x = 1, in Å | moments at x = 0 and 1, in μB | Bader charges likewise", "nearest_atoms": ["La1 | -0.08 1.29 1.35 | -0.01 0.05 0.01 | 0.05 0.00 | 2.20 2.18", "Sc1 | 0.08 -1.29 -1.35 | 0.08 0.01 0.11 | 0.00 0.00 | 2.17 2.17", "O1 | -0.76 0.46 -1.92 | -0.01 -0.01 -0.02 | 0.00 0.00 | -1.38 -1.38", "O2 | 0.71 -0.73 0.55 | 0.05 0.23 -0.06 | 0.51 0.00 | -1.03 -1.35", "O3 | 1.22 -2.66 -2.49 | 0.01 0.01 -0.02 | 0.00 0.00 | -1.39 -1.40", "O4 | -1.28 -2.30 0.02 | 0.01 0.01 0.02 | 0.00 0.00 | -1.38 -1.38", "O5 | -1.48 -2.28 -2.53 | 0.00 -0.01 0.01 | 0.00 0.00 | -1.39 -1.38", "O6 | 1.87 -0.20 -1.99 | 0.03 0.00 -0.02 | 0.00 0.00 | -1.37 -1.38", "O7 | 1.30 2.56 2.69 | 0.01 0.02 0.02 | 0.00 0.00 | -1.38 -1.38", "O8 | -2.08 0.36 0.52 | -0.02 0.01 0.00 | 0.00 0.00 | -1.35 -1.35", "O9 | -0.82 0.38 3.41 | -0.01 0.02 0.02 | 0.00 0.00 | -1.37 -1.37", "O10 | 1.41 -2.65 0.12 | 0.00 -0.15 -0.06 | 0.36 0.00 | -1.15 -1.37", "O11 | -1.33 2.89 0.00 | -0.01 0.03 -0.01 | 0.00 0.00 | -1.39 -1.40", "O12 | 1.50 2.56 -0.01 | 0.02 0.02 0.01 | 0.00 0.00 | -1.38 -1.38", "O13 | -1.48 2.83 2.67 | -0.03 0.04 0.03 | 0.01 0.00 | -1.38 -1.38", "Hf1 | 2.80 -3.61 -1.24 | -0.02 -0.01 0.01 | 0.02 0.00 | 2.77 2.77", "Zr1 | 2.56 -1.28 1.38 | -0.13 -0.03 -0.10 | -0.01 0.00 | 2.73 2.72", "O14 | 3.85 -2.27 2.64 | -0.02 0.02 -0.03 | 0.00 0.00 | -1.39 -1.40"]}, "curves_in_HSE06": {"columns": "x | Q in u½Å | the cell's energy in eV above its own minimum, of La_Zr–Sc_Hf(-1) | of La_Zr–Sc_Hf(-2). Brackets mark a point that the curve leaves out, as one charge's electrons are changing their state there or before it, and a dash one that wasn't obtained.", "points": ["-1.42 | -3.76 | 2.608 | (7.631)", "-1.06 | -2.83 | 1.415 | 5.684", "-0.72 | -1.91 | 0.618 | 3.906", "-0.37 | -1.00 | 0.159 | 2.452", "0.00 | 0.00 | 0.000 | 1.269", "0.25 | 0.66 | 0.064 | 0.704", "0.50 | 1.33 | 0.243 | 0.309", "0.75 | 1.99 | 0.509 | 0.076", "1.00 | 2.66 | (0.816) | 0.000", "1.34 | 3.55 | (1.054) | 0.136", "1.71 | 4.54 | – | 0.596", "2.09 | 5.56 | – | 1.398", "2.49 | 6.63 | – | 2.599"]}, "host_crystal": {"primitive_cell_Å": ["0.0000 5.0511 0.0000", "-0.0077 0.0000 5.0781", "5.2654 0.0000 -0.0080"], "supercell_matrix": [[-2, 1, -1], [1, -2, -1], [-1, -2, 1]], "nearest_image_Å": 12.5, "means_over_directions_in_r²SCAN": {"optical_permittivity": 4.88, "static_permittivity": 23.6, "mean_longitudinal_optical_phonon_meV": 83}, "masses_of_one_band_and_valley_in_HSE06": {"electron": {"density_of_states": 1.8, "harmonic_mean": 1.8}, "hole": {"density_of_states": 2.5, "harmonic_mean": 1.7}}}, "notes_on_the_results": {"notes_with_values_in_HSE06_unless_they_name_another_method": ["La_Zr–Sc_Hf(-1) is never the lowest charge (a negative U), by at least 0.23 eV: 0 and -2 are equal at 1.29 eV from the valence band's edge.", "This La_Zr–Sc_Hf(-2) lies 0.06 eV above the lowest that was found at that charge, and so is metastable. The level between the two charges' lowest states is at 1.06 eV from the valence band's edge.", "In the search for starts this pair at -2 lay above its separated parts at every Fermi level, so there it isn't bound, and would last only while they can't move."]}, "run_times": ["HSE06 relaxation and search for lower electronic states in our DFT code, 4 runs (144 atoms): 32 to 60 s each on one H100.", "HSE06 in our DFT code: both charges' relaxations, the points of both curves, and the searches for lower electronic states (144 atoms): 239 s on one H100.", "HSE06 relaxation of the perfect supercell, and band edges in the primitive cell, in our DFT code (144 atoms): 24 s on one H200.", "HSE06 electron–phonon couplings with the band edges in our DFT code (144 atoms): 137 s on one H100.", "DD-r²SCAN in our DFT code: both charges' relaxations, the points of both curves, and the searches for lower electronic states (144 atoms): 332 s on one H100.", "DD-r²SCAN relaxation of the perfect supercell, and band edges in the primitive cell, in our DFT code (144 atoms): 24 s on one H200.", "HISS in our DFT code: both charges' relaxations, the points of both curves, and the searches for lower electronic states (144 atoms): 276 s on one H100.", "HISS relaxation of the perfect supercell, and band edges in the primitive cell, in our DFT code (144 atoms): 34 s on one H200.", "r²SCAN in our DFT code: both charges' relaxations, the points of both curves, and the searches for lower electronic states (144 atoms): 901 s on 32 vCPUs (Intel Xeon 6975P-C).", "r²SCAN relaxation of the perfect supercell, and band edges in the primitive cell, in our DFT code (144 atoms): 17 s on 32 vCPUs (AMD EPYC)."]}